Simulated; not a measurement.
{"formula": "K2NpI6", "space_group": "R-3", "property": "effective masses", "method": {"name": "r²SCAN+rVV10 without spin–orbit coupling or phonons, as the bare bands' conductivity masses, averaged over each edge's carriers at 300 K", "program": "The DFT code and BoltzTraP2 26.3.1"}, "notes": ["A carrier's mass is the harmonic mean over directions.", "The distance to the next band is the least at one k-point, among the states within 0.1 eV of the edge.", "The moments are held in their order, which a real crystal may have lost at 300 K. Another order, even of nearly the same energy, can halve or double a heavy mass.", "Values are capped at 50 mₑ. A heavier mass is only rough, and the interpolation's noise can make it far too light.", "In reality an actinide's 5f bands are much changed by spin–orbit coupling and by correlation, which are left out, so the figures for any edge that is made of them are only a rough guide.", "The remaining notes are on the crystal's structure and ground state.", "A partly filled 5f shell has several states in r²SCAN, and a calculation can end in one that is up to 0.1 eV per atom above the lowest, with another gap and another ranking of the magnetic orders.", "The ground state's moments on neptunium are the spins alone, without the orbital moments that spin–orbit coupling brings. The real moments on neptunium, and their order, may be quite different, or they may vanish.", "r²SCAN puts the filled 5f levels of neptunium too high and the empty ones too low, so the real gap may be much wider than r²SCAN's, as it was by 1.5 to 2 eV in our tests of three dioxides.", "With spin–orbit coupling a gap in r²SCAN+rVV10 is usually too narrow, so it needn't be nearer the real one than the gap without.", "r²SCAN+rVV10 can choose the wrong magnetic order, or give one to a crystal that really has none."], "caution": "Some of these results are doubtful; see the notes after them.", "structure": {"cell": {"a": 8.281, "c": 19.811}, "sites": [["K", "6c", 0, 0, 0.2842], ["Np", "3a", 0, 0, 0], ["I", "18f", 0.0774, 0.3285, 0.0862]], "relaxed_in": "r²SCAN+rVV10", "starting_structure": "a calculated one, made by putting other elements into a structure from the Materials Project or the Crystallography Open Database and relaxing it with the learned potential PET-OMat"}, "values": {"electron_mass_mₑ": 9.8, "electron_masses_by_direction_mₑ": {"in the ab plane": 6.6, "along c": "over 50"}, "electron_density_of_states_mass_mₑ": 10, "effective_density_of_conduction_states_at_300_K_per_cm3": 8.2e+20, "distance_to_the_next_conduction_band_of_its_spin_eV": 0.0, "hole_mass_mₑ": 9.5, "hole_masses_by_direction_mₑ": {"in the ab plane": 9.6, "along c": 9.4}, "hole_density_of_states_mass_mₑ": 12, "effective_density_of_valence_states_at_300_K_per_cm3": 1.1e+21, "distance_to_the_next_valence_band_of_its_spin_eV": 0.0}, "ground_state": {"method": "r²SCAN+rVV10", "program": "dft", "energy_above_hull_meV_per_atom": 22, "magnetic_order": "antiferromagnetic"}, "notes_on_the_results": {"notes": ["Electrons: 6.62 mₑ in the ab plane and 210 along c, with a harmonic mean of 9.78. Their density-of-states mass, with all bands and valleys, is 10.2 mₑ. At the edge's own wavevector, the next band of its spin lies 0.12 eV higher. Among the states within 0.1 eV of the edge, that vertical distance falls to zero.", "The magnetic cell is twice as large as the crystal's primitive cell. That folds the bands, so the next band can be the same one, brought from another wavevector.", "A check of the slopes at some points suggests that the interpolation makes the holes about 8% too heavy.", "The remaining notes are on the crystal's structure and ground state.", "The crystal's relaxation moved far from the starting structure.", "The crystal lies 22 meV per atom above another structure of this formula, one from Alexandria in space group P2_1/c.", "The spins lie 8.2 Å or more apart and hardly couple, so they would be paramagnetic at all but the lowest temperatures.", "The ground state's band edges weren't searched for again with spin–orbit coupling, so its gap with that may be too wide."], "on_the_method": {"known_error": "We have no test on magnets or on bands as narrow as its electrons' and holes', whose masses depend strongly on the functional, and whose real carriers often hop as small polarons."}}, "run_times": {"this_property": ["r²SCAN+rVV10 single point with band energies, 5 runs (18 atoms, 64 k-points, spin-polarised): from 82 s (bands at 15 k-points) to 5.3 min (bands at 320 k-points) on 16 vCPUs (AMD EPYC), summing to 16 min.", "BoltzTraP2, band interpolation and Boltzmann transport (18 atoms, 32 bands, 174 irreducible k-points): 6 s on 4 vCPUs (AMD EPYC).", "Together these used 4.4 vCPU-hours."]}}